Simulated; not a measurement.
{"formula": "FeSe", "space_group": "P4/nmm", "property": "Bader charges", "method": {"name": "r²SCAN+rVV10, with Bader's analysis of the density", "program": "our DFT code", "known_error": "In our tests on over 100 crystals, our DFT code's and VASP's mean charges of an element differed by 0.01 e in the median, and by about 0.3 e at most, in perchlorates, where our DFT code's match a calculation with all the electrons."}, "notes": ["A Bader charge is not an oxidation state: in a salt it's usually smaller, and in an alloy it also counts how the atoms share the space.", "Our own script averages the atoms' charges, and gives any maximum of the density on a bond between two like atoms of a non-metal or metalloid to those atoms.", "The remaining notes are on the crystal's structure and ground state.", "In square sheets of Fe in tetrahedra, r²SCAN gives moments that are too large, and often a gap. Real crystals with such sheets are mostly metals, with smaller moments or, as in FeSe and LiFeAs, no magnetic order.", "r²SCAN+rVV10 can choose the wrong magnetic order, or give one to a crystal that really has none."], "caution": "The crystal's structure or ground state is in some doubt; see the notes after the results.", "values": {"mean_charges_e": {"Fe": 0.76, "Se": -0.76}, "mean_basin_volumes_Å3": {"Fe": 12.8, "Se": 29.2}}, "structure": {"origin_choice": 2, "cell": {"a": 3.91, "c": 5.496}, "sites": [["Fe", "2a", 0.75, 0.25, 0], ["Se", "2c", 0.25, 0.25, 0.2609]], "relaxed_in": "r²SCAN+rVV10", "starting_structure": "a measured one from the Crystallography Open Database"}, "ground_state": {"method": "r²SCAN+rVV10", "program": "our DFT code", "energy_above_hull_meV_per_atom": 0, "magnetic_order": "antiferromagnetic"}, "notes_on_the_results": {"notes": ["The remaining notes are on the crystal's structure and ground state.", "Its volume ends 7% larger than in the measured structure from which it began, which is beyond the usual error.", "Only estimates put some other structures of this formula higher, so one may still be lower. They rest partly on a stored DFT result in our DFT code's r²SCAN, shifted by a fit to the scale of our DFT code's r²SCAN+rVV10, and partly on structures that a learned potential relaxed, and DFT didn't.", "In its magnetic order, a distortion strains the crystal by up to 2.6%, which is averaged out in the structure that is given."]}, "run_times": {"this_property": ["Our DFT code, r²SCAN+rVV10 single point with Bader charges (8 atoms, 245 k-points, spin-polarised): 65 s on 4 vCPUs (AMD EPYC)."]}}